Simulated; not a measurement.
{"series": "recombinative desorption, as the crystal changes (reaction: Cl* + H* → HCl(g); face: (001)-2×1; cover of the other sites: H; strain: that of growth on Si; at neighbouring atoms of two dimers in one row (Si–Cl and Ge–H))", "what_changes": "the crystal", "about": "These values are gathered from the members' own records, and the series may have further members that aren't given here. A pair of members is compared in the methods that have both. The methods disagree on it if two put it in opposite orders, each by more than any stated margin, and it's otherwise too close to tell if one is within that margin. Signs are counted likewise. A percentage is null where the mean size is within the margin. Agreement between methods doesn't show that they're right.", "quantities": [{"quantity": "the largest rise on the whole way from the reactants to the products, any desorption included, in eV", "methods_and_checks": [{"for": ["Si"], "about": "Plane-wave PAW DFT on slabs in the DFT code, with no zero-point terms. A learned potential proposed the structures, r²SCAN+rVV10 converged them, and any other method is a single point on those. This sort of step missed our check against measurements. Against 6 measured barriers to the desorption of H₂ from Si, Ge and diamond, and of HCl and HBr from Ge, with zero-point terms added and the lowest of our mechanisms for each, r²SCAN+rVV10 was off by 0.33 eV on average (15% of their mean size), and too high in 4. On the same structures the error was 0.34 eV (15%) in HSE06-D3(BJ), 0.43 eV (19%) in rev-vdW-DF2, 0.49 eV (21%) in RPBE. Of 8 differences over 0.3 eV between those cases, r²SCAN+rVV10 had the right sign in 8, and was off by 0.63 eV (39%) on average. Most of the references rest on desorption peaks with an assumed prefactor, and are uncertain by about 15%. The largest misses, on diamond, are each for one mechanism. RPBE has no dispersion term, so can put a state that dispersion binds, as it does a large adsorbed molecule, far too high. The methods' agreement is therefore also counted without it. A value “on a cluster” is a hybrid's on the slab, corrected to the named method on a cluster that is cut from it, and so isn't independent of that hybrid's."}, {"for": ["Si₀.₅Ge₀.₅", "Si₀.₇₅Ge₀.₂₅"], "about": "Plane-wave PAW DFT on slabs in the DFT code, with no zero-point terms. A learned potential proposed the structures, r²SCAN+rVV10 converged them, and any other method is a single point on those. This sort of step missed our check against measurements. Against 6 measured barriers to the desorption of H₂ from Si, Ge and diamond, and of HCl and HBr from Ge, with zero-point terms added and the lowest of our mechanisms for each, r²SCAN+rVV10 was off by 0.33 eV on average (15% of their mean size), and too high in 4. On the same structures the error was 0.34 eV (15%) in HSE06-D3(BJ), 0.43 eV (19%) in rev-vdW-DF2, 0.49 eV (21%) in RPBE. Of 8 differences over 0.3 eV between those cases, r²SCAN+rVV10 had the right sign in 8, and was off by 0.63 eV (39%) on average. Most of the references rest on desorption peaks with an assumed prefactor, and are uncertain by about 15%. The largest misses, on diamond, are each for one mechanism. RPBE has no dispersion term, so can put a state that dispersion binds, as it does a large adsorbed molecule, far too high. The methods' agreement is therefore also counted without it."}], "members": [{"member": "Si", "note": "No saddle was found. Its own record lists a doubt.", "r²SCAN+rVV10": 2.86, "HSE06-D3(BJ)": 2.87, "rev-vdW-DF2": 2.74, "RPBE": 2.4}, {"member": "Si₀.₅Ge₀.₅", "note": "No path was found."}, {"member": "Si₀.₇₅Ge₀.₂₅", "note": "Its own record lists a doubt.", "r²SCAN+rVV10": 2.91, "HSE06-D3(BJ)": 2.92, "rev-vdW-DF2": 2.77, "RPBE": 2.54}], "agreement": {"margin": 0.03, "all methods but RPBE": {"on_each_member's_sign": {"agree": 2, "disagree": 0}, "on_each_pair's_order": {"agree": 0, "disagree": 0, "too_close_to_tell": 1}}, "all methods": {"on_each_member's_sign": {"agree": 2, "disagree": 0}, "on_each_pair's_order": {"agree": 0, "disagree": 0, "too_close_to_tell": 1}}, "HSE06-D3(BJ) against r²SCAN+rVV10": {"on_each_member's_sign": {"agree": 2, "disagree": 0}, "on_each_pair's_order": {"agree": 1, "disagree": 0}, "mean_difference": 0.01, "mean_absolute_difference_as_percent_of_the_mean_size": 0.3, "mean_absolute_difference_in_changes_between_members_as_percent_of_their_mean_size": 0.0}, "rev-vdW-DF2 against r²SCAN+rVV10": {"on_each_member's_sign": {"agree": 2, "disagree": 0}, "on_each_pair's_order": {"agree": 0, "disagree": 0, "too_close_to_tell": 1}, "mean_difference": -0.13, "mean_absolute_difference_as_percent_of_the_mean_size": 4.5, "mean_absolute_difference_in_changes_between_members_as_percent_of_their_mean_size": 40.0}, "RPBE against r²SCAN+rVV10": {"on_each_member's_sign": {"agree": 2, "disagree": 0}, "on_each_pair's_order": {"agree": 1, "disagree": 0}, "mean_difference": -0.415, "mean_absolute_difference_as_percent_of_the_mean_size": 14.4, "mean_absolute_difference_in_changes_between_members_as_percent_of_their_mean_size": 180.0}}}, {"quantity": "the reaction energy, in eV", "methods_and_checks": [{"for": ["Si"], "about": "Plane-wave PAW DFT on slabs in the DFT code, with no zero-point terms. A learned potential proposed the structures, r²SCAN+rVV10 converged them, and any other method is a single point on those. This sort of step missed our check against measurements. Against 6 measured barriers to the desorption of H₂ from Si, Ge and diamond, and of HCl and HBr from Ge, with zero-point terms added and the lowest of our mechanisms for each, r²SCAN+rVV10 was off by 0.33 eV on average (15% of their mean size), and too high in 4. On the same structures the error was 0.34 eV (15%) in HSE06-D3(BJ), 0.43 eV (19%) in rev-vdW-DF2, 0.49 eV (21%) in RPBE. Of 8 differences over 0.3 eV between those cases, r²SCAN+rVV10 had the right sign in 8, and was off by 0.63 eV (39%) on average. Most of the references rest on desorption peaks with an assumed prefactor, and are uncertain by about 15%. The largest misses, on diamond, are each for one mechanism. RPBE has no dispersion term, so can put a state that dispersion binds, as it does a large adsorbed molecule, far too high. The methods' agreement is therefore also counted without it. A value “on a cluster” is a hybrid's on the slab, corrected to the named method on a cluster that is cut from it, and so isn't independent of that hybrid's."}, {"for": ["Si₀.₅Ge₀.₅", "Si₀.₇₅Ge₀.₂₅"], "about": "Plane-wave PAW DFT on slabs in the DFT code, with no zero-point terms. A learned potential proposed the structures, r²SCAN+rVV10 converged them, and any other method is a single point on those. This sort of step missed our check against measurements. Against 6 measured barriers to the desorption of H₂ from Si, Ge and diamond, and of HCl and HBr from Ge, with zero-point terms added and the lowest of our mechanisms for each, r²SCAN+rVV10 was off by 0.33 eV on average (15% of their mean size), and too high in 4. On the same structures the error was 0.34 eV (15%) in HSE06-D3(BJ), 0.43 eV (19%) in rev-vdW-DF2, 0.49 eV (21%) in RPBE. Of 8 differences over 0.3 eV between those cases, r²SCAN+rVV10 had the right sign in 8, and was off by 0.63 eV (39%) on average. Most of the references rest on desorption peaks with an assumed prefactor, and are uncertain by about 15%. The largest misses, on diamond, are each for one mechanism. RPBE has no dispersion term, so can put a state that dispersion binds, as it does a large adsorbed molecule, far too high. The methods' agreement is therefore also counted without it."}], "members": [{"member": "Si", "note": "Its own record lists a doubt.", "r²SCAN+rVV10": 2.86, "HSE06-D3(BJ)": 2.87, "rev-vdW-DF2": 2.74, "RPBE": 2.4}, {"member": "Si₀.₅Ge₀.₅", "note": "Its own record lists a doubt.", "r²SCAN+rVV10": 2.93, "HSE06-D3(BJ)": 2.94, "rev-vdW-DF2": 2.78, "RPBE": 2.45}, {"member": "Si₀.₇₅Ge₀.₂₅", "note": "Its own record lists a doubt.", "r²SCAN+rVV10": 2.91, "HSE06-D3(BJ)": 2.92, "rev-vdW-DF2": 2.77, "RPBE": 2.43}], "agreement": {"margin": 0.03, "all methods but RPBE": {"on_each_member's_sign": {"agree": 3, "disagree": 0}, "on_each_pair's_order": {"agree": 1, "disagree": 0, "too_close_to_tell": 2}}, "all methods": {"on_each_member's_sign": {"agree": 3, "disagree": 0}, "on_each_pair's_order": {"agree": 1, "disagree": 0, "too_close_to_tell": 2}}, "HSE06-D3(BJ) against r²SCAN+rVV10": {"on_each_member's_sign": {"agree": 3, "disagree": 0}, "on_each_pair's_order": {"agree": 2, "disagree": 0, "too_close_to_tell": 1}, "mean_difference": 0.01, "mean_absolute_difference_as_percent_of_the_mean_size": 0.3, "mean_absolute_difference_in_changes_between_members_as_percent_of_their_mean_size": 0.0}, "rev-vdW-DF2 against r²SCAN+rVV10": {"on_each_member's_sign": {"agree": 3, "disagree": 0}, "on_each_pair's_order": {"agree": 1, "disagree": 0, "too_close_to_tell": 2}, "mean_difference": -0.137, "mean_absolute_difference_as_percent_of_the_mean_size": 4.7, "mean_absolute_difference_in_changes_between_members_as_percent_of_their_mean_size": 42.9}, "RPBE against r²SCAN+rVV10": {"on_each_member's_sign": {"agree": 3, "disagree": 0}, "on_each_pair's_order": {"agree": 1, "disagree": 0, "too_close_to_tell": 2}, "mean_difference": -0.473, "mean_absolute_difference_as_percent_of_the_mean_size": 16.3, "mean_absolute_difference_in_changes_between_members_as_percent_of_their_mean_size": 28.6}}}]}